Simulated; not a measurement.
{"formula": "Fe(NH3)3F3", "space_group": "P2_1/c", "property": "band gap", "method": {"name": "HSE06, without phonons or spin–orbit coupling", "program": "dft", "known_error": "In our tests on 44 magnetic insulators of 3d metals, HSE06 missed the measured gap, mostly an edge of absorption, by 0.7 eV on average, and was usually too wide."}, "notes": ["Excitations within a partly filled d shell can absorb light far below this gap.", "Coordinates of k are in the reciprocal axes of the conventional cell.", "The remaining notes are on the crystal's structure and ground state.", "r²SCAN+U+rVV10 can choose the wrong magnetic order, or give one to a crystal that really has none."], "caution": "The crystal's structure or ground state is in some doubt; see the notes after the results.", "values": {"band_gap_eV": 3.97, "gap_type": "indirect, but nearly direct", "valence_top_at": "zone-boundary point k = (0.5, 0, 0)", "conduction_bottom_at": "Γ", "least_direct_gap_eV": 3.98, "least_direct_gap_at": "zone-boundary point k = (0.5, 0, 0)", "sizes_of_the_largest_moments_within_atomic_spheres_μB": {"Fe": 4.05, "F": 0.11}}, "structure": {"cell": {"a": 7.245, "b": 9.496, "c": 10.463, "beta": 132.38}, "sites": [["Fe", "4e", 0.2257, 0.2471, 0.3531], ["N", "4e", 0.0701, 0.6593, 0.1705], ["N", "4e", 0.2113, 0.066, 0.2278], ["N", "4e", 0.4689, 0.6842, 0.6188], ["H", "4e", 0.0318, 0.6692, 0.0572], ["H", "4e", 0.0446, 0.0138, 0.1575], ["H", "4e", 0.0855, 0.5536, 0.1936], ["H", "4e", 0.2389, 0.706, 0.2662], ["H", "4e", 0.2366, 0.0882, 0.1449], ["H", "4e", 0.3191, 0.7498, 0.5365], ["H", "4e", 0.3462, 0.5051, 0.8167], ["H", "4e", 0.4118, 0.5853, 0.5665], ["H", "4e", 0.4894, 0.1807, 0.7663], ["F", "4e", 0.0077, 0.6564, 0.8652], ["F", "4e", 0.2494, 0.0844, 0.9684], ["F", "4e", 0.4625, 0.1604, 0.5775]], "relaxed_in": "r²SCAN+U+rVV10 (U = 2.5 eV on Fe)", "starting_structure": "a calculated one from the Materials Project"}, "ground_state": {"method": "r²SCAN+U+rVV10", "program": "dft", "energy_above_hull_meV_per_atom": 0, "band_gap_eV": 2.97, "magnetic_order": "antiferromagnetic"}, "notes_on_the_results": {"notes": ["The remaining notes are on the crystal's structure and ground state.", "The lowest calculated mixture of competing phases rests on the fitted energy of Fe, with which that metal's compounds are usually off by 0.1 eV for each of its atoms, and seldom by over 0.3. Alloys and other metal-rich compounds of Fe are left out in r²SCAN+U+rVV10, and one of them might lower the mixture."]}, "run_times": {"this_property": ["HSE06 single point with band energies (64 atoms, 16 k-points, bands at 4 k-points, spin-polarised): 69 s on 32 vCPUs (Intel Xeon)."]}}